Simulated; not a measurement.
{"formula": "MnPt6Au", "space_group": "P4/mmm", "property": "Mössbauer parameters", "of": {"nucleus": "197Au"}, "method": {"name": "r²SCAN", "program": "dft", "known_error": "Those of linear gold(I) were 11 to 38% too small, and those of square-planar gold(III) up to 1.9 mm/s off, most of all where the measured one is near zero. These runs use the DFT code's usual PAW data, as the ground state did."}, "notes": ["The hyperfine field rests on the calculated magnetic order, leaves out its orbital and dipolar parts, which can be as large, and isn't given as a value. It has hardly been tested at this nucleus, and may be several times off.", "Spin–orbit coupling is left out, which can move the gradients at and beside Pt and Au. In our tests it moved some heavy elements' by next to nothing, and Bi's in Bi₂Se₃ by over half.", "The gradients are those of the magnetic state, whose order, uneven filling of the orbitals or slight distortion can give a site a gradient or an asymmetry that the structure's symmetry forbids.", "The remaining notes are on the crystal's structure and ground state.", "r²SCAN can give a metal moments that are too large, or that the real one lacks, and can choose the wrong order."], "structure": {"cell": {"a": 3.934, "c": 7.948}, "sites": [["Mn", "1a", 0, 0, 0], ["Pt", "1c", 0.5, 0.5, 0], ["Pt", "1d", 0.5, 0.5, 0.5], ["Pt", "4i", 0, 0.5, 0.2414], ["Au", "1b", 0, 0, 0.5]], "relaxed_in": "r²SCAN", "starting_structure": "a calculated one from the Alexandria database"}, "values": {"sites": {"Au": {"isomer_shift_mm_per_s": null, "quadrupole_splitting_mm_per_s": 0.33, "Vzz_1e21_V_per_m2": 3.07, "asymmetry": 0, "Vzz_axis": "along c", "contact_hyperfine_field_T": null}}}, "ground_state": {"method": "r²SCAN", "program": "dft", "energy_above_hull_meV_per_atom": 30, "magnetic_order": "antiferromagnetic"}, "notes_on_the_results": {"notes": ["The parameters are for atoms at rest. Velocities are for the γ ray of 77.3 keV. The splitting has the sign of eQVzz, for the ground level's tabulated quadrupole moment Q of +547 mb (Stone, IAEA, INDC(NDS)-0833, 2021).", "At Au the isomer shift comes out as −0.12 mm/s.", "At Au the calculation gives a contact hyperfine field of zero.", "By Löwdin's projections in the DFT code, Au's d orbitals hold 9.67 electrons, and dxy + dx²−y² − (dxz + dyz)/2 − dz² is −0.01, with z along the axis of Vzz. These counts move charge from anions to cations, so they compare only between sites with like neighbours, and to about 0.03 electron. A positive imbalance makes Vzz more positive, but uneven p orbitals, which aren't counted, often outweigh it.", "The isomer shift is against a source in Pt, from the density at the nucleus by a straight line that is fitted to the measured shifts of 12 sites. It misses those by nearly a fifth of their range, so the shift isn't given as a value."]}, "run_times": {"this_property": ["r²SCAN single point with electric field gradients, 3 runs (16 atoms, 768 k-points, spin-polarised): 56 s to 3.0 min each on 16 vCPUs (Intel Xeon), summing to 5.3 min.", "r²SCAN search for the lowest filling of the orbitals with electric field gradients (16 atoms, 768 k-points, spin-polarised): 78 s on 16 vCPUs (Intel Xeon).", "r²SCAN single point with electric field gradients on a coarser k-mesh as a check (16 atoms, 392 k-points, spin-polarised): 2.1 min on 4 vCPUs (Intel Xeon).", "r²SCAN single point (16 atoms, 392 k-points, spin-polarised): 39 s on 16 vCPUs (AMD EPYC).", "Together these used 2.1 vCPU-hours."]}}